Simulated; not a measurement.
{"formula": "BaAlF5", "space_group": "P2_12_12_1", "property": "vacancy", "of": {"defect": "Ba vacancy", "charge": 0}, "method": {"name": "r²SCAN supercell, relaxed in a fixed cell", "program": "dft", "known_error": "In 25 pure metals the vacancy's energy was 0.3 eV from the measured one on average and up to 1.1 eV off, and five vacancies other than O's in compounds with a gap were 0.2 to 1.1 eV too low; no alloy or metallic compound was checked, and of magnetic compounds only two oxides, whose O vacancies were 0.3 and 0.9 eV too high."}, "notes": ["It is in a supercell of 112 atoms that repeats every 11.3 Å.", "In the compound the chemical potential of Ba is at most its element's, and wherever it is lower, the vacancy costs less by as much.", "Only the neutral defect was calculated, though in a crystal with a gap a charged one may cost less.", "The remaining notes are on the crystal's structure and ground state.", "The gap of a halide in r²SCAN is typically 25 to 35% too narrow, by our tests."], "caution": "Some of these results are doubtful; see the notes after them.", "structure": {"cell": {"a": 4.873, "b": 5.625, "c": 13.695}, "sites": [["Ba", "4a", 0.2272, 0.1592, 0.3422], ["Al", "4a", 0.1787, 0.1492, 0.0841], ["F", "4a", 0.0269, 0.8444, 0.4988], ["F", "4a", 0.0495, 0.8999, 0.0197], ["F", "4a", 0.1074, 0.6492, 0.3318], ["F", "4a", 0.15, 0.0484, 0.667], ["F", "4a", 0.2008, 0.5954, 0.6483]], "relaxed_in": "r²SCAN", "starting_structure": "a measured one from the Crystallography Open Database"}, "values": {"formation_energy_with_its_atom_put_in_its_element_eV": 15.31, "the_same_with_no_atom_moved_eV": 16.01, "element_as": "bcc Ba (space group Im-3m)", "change_of_net_moment_muB": 2.0}, "ground_state": {"method": "r²SCAN", "program": "dft", "energy_above_hull_meV_per_atom": 0, "magnetic_order": "none"}, "notes_on_the_results": {"notes": ["Relaxing moves the nearest atoms: 11 F by between 0.23 Å inwards and 0.20 Å outwards. The distances that shorten by 0.4 Å or more, to under 3.6 Å, are 2 F–F from 2.85 to 2.03 Å, 1 Al–F from 3.69 to 3.23 Å, 1 F–F from 3.51 to 3.05 Å and 1 F–F from 3.97 to 3.49 Å.", "The crystal's gap in r²SCAN is 8.69 eV, and the vacancy leaves 2.0 electrons in it, about 0.3 eV above the valence band, and 2.0 empty states in it, about 1.0 eV above the valence band. Further filled levels lie up to about 0.3 eV above the valence band.", "Many real oxides, nitrides and halides trap a hole on one or two anions beside a cation's vacancy, and a functional without exact exchange tends to spread it. So such a vacancy's empty levels may lie much deeper in the gap, and nothing here shows that it is a shallow acceptor.", "A learned potential (PET-OMat) gave DFT its first guess, and found no other low minimum by pushing the atoms around this vacancy. From the undistorted crystal, DFT reached the same energy. Four further starting structures for DFT had a new bond between two of the vacancy's anions. Those gave no clearly lower form."]}, "run_times": {"this_property": ["The learned potential PET-OMat, relaxations of a supercell with a vacancy (111 atoms, 1 defect position): 2.3 min on 16 vCPUs (AMD EPYC).", "r²SCAN relaxation in a fixed cell, 13 runs (6 k-points): from 49 s (112 atoms, 6 steps) to 3.5 min (111 atoms, spin-polarised, 13 steps) on 16 vCPUs (AMD EPYC), summing to 27 min.", "r²SCAN single point, 27 runs (111 atoms, spin-polarised): from 49 s (6 k-points) to 2.3 min (16 k-points) on 16 vCPUs (AMD EPYC), summing to 30 min.", "r²SCAN single point, 2 runs (28 atoms): 20 s (24 k-points) and 33 s (64 k-points) on 4 vCPUs (AMD EPYC).", "Together these used 16 vCPU-hours.", "Its runs, timed or not, include those on the perfect crystal, but not any shared ones behind its element's energy."]}}